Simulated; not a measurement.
{"formula": "Os2AsP3", "space_group": "Pm", "property": "band gap", "method": {"name": "HSE06, without phonons or spin–orbit coupling, but for the values that name the coupling", "program": "dft", "known_error": "In our tests on 13 compounds of Ru, Rh or Os without moments, to which it gave under 2.3 eV, HSE06's gap was always wider than the measured one, by 0.35 eV on average."}, "notes": ["HSE06's band edges were sought on its k-mesh, at points where the ground state's bands lie at or near their edges, and where its own levels pointed to a narrower gap. So a place that symmetry doesn't fix is usually taken from those bands, and is only rough.", "The change that spin–orbit coupling makes to the gap is from HSE06 made self-consistent with it.", "Coordinates of k are in the reciprocal axes of the conventional cell."], "values": {"band_gap_eV": 1.28, "gap_type": "indirect", "valence_top_at": "near k = (0, 0.17, 0.48)", "conduction_bottom_at": "near k = (0, 0.17, 0)", "least_direct_gap_eV": 1.71, "least_direct_gap_at": "near k = (0.05, 0.2, −0.25)", "band_gap_with_spin_orbit_eV": 1.15, "least_direct_gap_with_spin_orbit_eV": 1.59}, "structure": {"cell": {"a": 5.183, "b": 2.967, "c": 5.987, "beta": 90.88}, "sites": [["Os", "1a", 0, 0, 0], ["Os", "1b", 0.484, 0.5, 0.5133], ["As", "1a", 0.8343, 0, 0.3805], ["P", "1a", 0.1685, 0, 0.6429], ["P", "1b", 0.3313, 0.5, 0.1354], ["P", "1b", 0.6594, 0.5, 0.8814]], "relaxed_in": "r²SCAN", "starting_structure": "a calculated one from the Open Quantum Materials Database"}, "ground_state": {"method": "r²SCAN", "program": "dft", "energy_above_hull_meV_per_atom": 13, "band_gap_eV": 0.82, "band_gap_with_spin_orbit_eV": 0.71, "magnetic_order": "none"}, "run_times": {"this_property": ["HSE06 single point with band energies, 2 runs (6 atoms): 10 s (48 k-points, bands at 4 k-points) and 21 s (180 k-points, bands at 11 k-points) on 16 vCPUs (Intel Xeon).", "HSE06+SOC single point with band energies (6 atoms, 48 k-points, bands at 4 k-points): 2.1 min on 16 vCPUs (Intel Xeon).", "Together these used 42 vCPU-minutes."]}}